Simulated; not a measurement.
{"formula": "ZnMnSnO4", "space_group": "P4_122", "property": "lattice thermal conductivity", "of": {"temperature_K": 600}, "method": {"name": "the phonons' Boltzmann equation with three-phonon, four-phonon and isotope scattering but none by spins, and wave-like tunnelling between branches, on forces from r²SCAN+U", "program": "The DFT code, phono3py 4.13 and FourPhonon 1.3, with our own scripts for the force constants", "known_error": "In our test of r²SCAN near 300 K on 7 crystals with such strongly damped phonons, it was typically a factor of 1.4 from the measured value, and mostly too low. None of those was a metal or a magnet, or held hydrogen."}, "notes": ["The crystal is taken as perfectly ordered, and any mixing of its elements on one kind of site, as in a solid solution, would usually lower the conductivity, and greatly if their masses differ widely.", "The conductivity is a mean over directions, for the perfect lattice as it is at 0 K, whether or not that survives to this temperature.", "The force constants were fitted to the forces in 50 randomly displaced supercells, with Born charges found by perturbation theory with PBEsol+U, on the crystal as relaxed in that, with a U of 3.9 eV on Mn.", "The forces are those of the antiferromagnetic state that was calculated, at 0 K. Heat that the spins carry is left out, and so is their scattering of phonons. That scattering would lower the lattice's part, above all where the spins are disordered. In our test at 300 K, MnF₂, MnO and MnTe, and NiO and Fe₂O₃ with a U, came out at 0.7 to 1.4 times their measured conductivities, but Cr₂O₃ at 3.4 times.", "The strongest bonds set the cubic forces' share, which says little of a loosely held atom.", "The carriers' medians are weighted by the heat that each mode carries, and that of the free path needn't be the product of the other two. These medians follow whichever modes still carry the heat, so more scattering can raise them.", "Branches are counted from the lowest at each wavevector.", "The phonons' mesh has 245 wavevectors, and a listed mode's share of the heat is that of all its equivalent wavevectors together. The modes nearest Γ also stand for the longer waves that the mesh misses, so their shares, and those of the lowest frequencies, depend on the mesh.", "Tunnelling between branches is in the conductivity, and is left out of the shares of the heat and of the medians.", "An element's sites are numbered in the order in which the structure lists them.", "The heat capacity and the diffusivity too are the vibrations' alone.", "Wavevectors q are in the reciprocal axes of the conventional cell.", "The values leave out spin–orbit coupling.", "The remaining notes are on the crystal's structure and ground state.", "In our tests on oxides of divalent Mn or Ni, the gap in r²SCAN with a U was mostly too narrow, by up to 1.8 eV.", "r²SCAN+U can choose the wrong magnetic order, or give one to a crystal that really has none."], "caution": "Some of these results are doubtful; see the notes after them.", "values": {"conductivity_W_per_m_K": 3.3, "conductivity_by_axis_W_per_m_K": {"a": 3.1, "b": 3.1, "c": 3.5}, "isotopically_pure_conductivity_W_per_m_K": 3.3, "conductivity_in_100_nm_grains_W_per_m_K": 2.4, "conductivity_by_axis_within_one_100_nm_grain_W_per_m_K": {"a": 2.3, "b": 2.3, "c": 2.5}, "frequency_below_which_heat_is_carried_in_100_nm_grains_cm-1": {"50%": 55, "90%": 142}, "percent_of_heat_by_the_lowest_three_branches_in_100_nm_grains": 77, "lattice_thermal_diffusivity_mm2_per_s": 1.0, "isochoric_heat_capacity_MJ_per_m3_K": 3.21, "heat_carriers": {"median_free_path_nm": 44, "median_speed_km_per_s": 3.1, "median_lifetime_ps": 11, "percent_of_heat_capacity_that_carries_half_the_heat": 0.32}, "frequency_below_which_heat_is_carried_cm-1": {"50%": 48, "90%": 98}, "percent_of_heat_by_frequency_cm-1": {"0 to 40": 32, "40 to 60": 32, "60 to 80": 20, "80 to 100": 6, "100 to 120": 2, "120 to 140": 2, "140 to 160": 1, "160 to 180": 1, "180 to 200": 1, "over 200": 4}, "percent_of_heat_by_branch": {"1": 25, "2": 35, "3": 25, "4": 4, "5": 1, "6": 0, "7 to 84": 9}, "modes_that_carry_the_most_heat": [{"branch": 3, "at": "q = (1/7, 0, 0)", "equivalent_wavevectors": 4, "frequency_cm-1": 47, "speed_km_per_s": 6.0, "lifetime_ps": 15, "percent_of_heat": 7.6}, {"branch": 2, "at": "q = (1/7, 0, 0)", "equivalent_wavevectors": 4, "frequency_cm-1": 26, "speed_km_per_s": 3.4, "lifetime_ps": 47, "percent_of_heat": 7.6}, {"branch": 3, "at": "q = (1/7, 0, 1/5)", "equivalent_wavevectors": 8, "frequency_cm-1": 67, "speed_km_per_s": 5.9, "lifetime_ps": 8.3, "percent_of_heat": 6.9}, {"branch": 2, "at": "q = (0, 0, 1/5)", "equivalent_wavevectors": 2, "frequency_cm-1": 26, "speed_km_per_s": 3.3, "lifetime_ps": 50, "percent_of_heat": 3.8}, {"branch": 2, "at": "q = (1/7, 0, 1/5)", "equivalent_wavevectors": 8, "frequency_cm-1": 31, "speed_km_per_s": 2.9, "lifetime_ps": 19, "percent_of_heat": 3.7}, {"branch": 3, "at": "q = (0, 0, 1/5)", "equivalent_wavevectors": 2, "frequency_cm-1": 43, "speed_km_per_s": 5.6, "lifetime_ps": 17, "percent_of_heat": 3.7}, {"branch": 2, "at": "q = (1/7, 1/7, 1/5)", "equivalent_wavevectors": 8, "frequency_cm-1": 44, "speed_km_per_s": 3.3, "lifetime_ps": 16, "percent_of_heat": 3.7}, {"branch": 1, "at": "q = (0, 0, 1/5)", "equivalent_wavevectors": 2, "frequency_cm-1": 25, "speed_km_per_s": 3.2, "lifetime_ps": 45, "percent_of_heat": 3.3}], "heat_capacity_weighted_anharmonic_linewidth_percent_of_frequency": 5.6, "cubic_forces_at_classical_thermal_displacements_percent_of_harmonic": 23, "four_phonon_percent_of_heat_carrying_phonons_scattering": 12, "tunnelling_percent_of_conductivity": 20}, "structure": {"cell": {"a": 6.229, "c": 8.743}, "sites": [["Zn", "4a", 0, 0.2292, 0], ["Mn", "4c", 0.2506, 0.2506, 0.375], ["Sn", "4b", 0.5, 0.2383, 0], ["O", "8d", 0.0204, 0.2562, 0.7585], ["O", "8d", 0.259, 0.4763, 0.987]], "relaxed_in": "r²SCAN+U (U = 1.7 eV on Mn)", "starting_structure": "a calculated one from the Open Quantum Materials Database"}, "ground_state": {"method": "r²SCAN+U", "program": "dft", "energy_above_hull_meV_per_atom": 0, "magnetic_order": "antiferromagnetic"}, "notes_on_the_results": {"notes": ["The conductivity would be 11% higher without four-phonon scattering, and unchanged in the relaxation-time approximation.", "Our own correction for the longest sound waves, which phono3py's mesh samples poorly, gives 17% of the conductivity.", "The grains' walls are taken to scatter every phonon. The conductivity in grains includes 0.66 W/(m K) of tunnelling, which was calculated again with the walls' scattering added to the modes' widths. The values by axis within one grain include tunnelling.", "Tunnelling isn't calculated again for the mean values without four-phonon scattering and with one isotope of each element, but is held at 0.66 W/(m K).", "By the fitted force constants, the lowest optical mode at Γ is 84 cm⁻¹, moving the atoms mostly perpendicular to c, with 42% of its kinetic energy on Sn, 38% on Zn and 13% on O; and the lowest mode of the waves that double the cell, at Z, is 59 cm⁻¹, moving the atoms mostly perpendicular to c, with 46% of its kinetic energy on Sn, 20% on Mn, 19% on O (10% on O2) and 15% on Zn. A mode can be low because its atoms are heavy, so these shares needn't show which atom is held most loosely.", "At 600 K its phonons are strongly damped. Heat then also shifts their frequencies, which is left out, and can change the value by a third or more.", "A separate calculation of its harmonic spectrum, by frozen waves, found no imaginary mode at its own wavevectors."]}, "run_times": {"this_property": ["Drawing of randomly displaced supercells: 3 s on 4 vCPUs (AMD EPYC).", "r²SCAN+U single point, 54 runs (spin-polarised): from 31 s (84 atoms, 2×2×2 k-mesh) to 2.4 min (140 atoms, 12 k-points) on 16 vCPUs (AMD EPYC), summing to 52 min.", "PBEsol+U single point (28 atoms, 36 k-points, spin-polarised): 32 s on 4 vCPUs (AMD EPYC).", "PBEsol+U single point (28 atoms, 108 k-points, spin-polarised): 23 s on 16 vCPUs (AMD EPYC).", "PBEsol+U relaxation (28 atoms, 36 k-points, spin-polarised, 5 steps): 26 s on 16 vCPUs (AMD EPYC).", "PBEsol+U single point with band energies, 2 runs (28 atoms, 108 k-points, spin-polarised): 20 s (bands at 4 k-points) and 43 s (bands at 58 k-points) on 16 vCPUs (AMD EPYC).", "PBEsol+U DFPT permittivity and Born charges with their ground state (28 atoms, 64 k-points, further k-points of its own for the field's response, spin-polarised): 4.9 min on 16 vCPUs (AMD EPYC).", "phono3py and FourPhonon, phonon Boltzmann transport with three-phonon scattering and randomly sampled four-phonon processes, after a fit of force constants to given forces (28 atoms, 245 three-phonon q-points): 5.2 min on 16 vCPUs (AMD EPYC).", "Together these used 17 vCPU-hours."]}}